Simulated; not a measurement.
{"material": "amorphous La₀.₅Si₀.₅O₁.₅N₀.₁₇ on monolayer MoTe₂", "family": "amorphous insulators on monolayer channels", "design": {"channel": "MoTe2", "host": "Si", "guest": "La", "share": 0.5, "nitrogen": 0.1}, "what": "one periodic stack of amorphous La₀.₅Si₀.₅O₁.₅N₀.₁₇ and monolayer MoTe₂, with two interfaces", "formula": "La27Mo12H8N9O85Si27Te24", "method": "A stack is periodic, with one perfect trigonal prismatic sheet of 12 formula units between the two faces of a film of the insulator. The film was melted and quenched alone by the learned potential PET-MAD, with every mass set to 25 u, and four hydrogens on each face, which extra anions balance (two H₂O in an oxide). Restraints kept it within 21 Å, the anions apart, and each hydrogen on an anion near its face. That potential, with D3's dispersion, laid the sheet on the film and set the stack's height. Then r²SCAN+rVV10 relaxed its atoms for up to about eight steps at Γ, and r²SCAN at one other k-point lined up the sheet and the film's middle by the potentials at their atoms. The insulator's edges are medians over 6 cells of the glass alone, which PET-MAD quenched and r²SCAN relaxed. They are from PBE0 with 1/ε∞ of exact exchange, in one snapshot of PET-MAD's zero-point and 300 K vibrations. The sheet is cut from the 2H crystal, as r²SCAN+rVV10 relaxes that. Its edges are the free sheet's in HSE06, each moved as spin–orbit coupling moves r²SCAN's. The code is our DFT code, but for the crystal, the spin–orbit shifts and the glass's ε∞, which are VASP's.", "check_against_measurements": {"summary": "This method failed its check, against 20 barriers for holes by photoemission on MoS₂ and WS₂ of one or more layers. A change of insulator was 1.31 eV off (root mean square), where 0.5 was allowed and predicting no change gives 1.28. The values were 1.0 eV off, and the worst, one each of TiO₂ and ZnO, 2.5 eV. Three changes of channel on silica were 0.95 eV off, against 0.57. Six conduction edges by internal photoemission were from 0.4 eV too low to 1.4 eV too high. These figures are from before hydrogen was tethered to the anions in the melt. The channel's gap, which the barrier for electrons subtracts, is unchecked, as are the density, the permittivity and the bonds.", "properties": {}}, "caveats": ["The barriers rest on the dipoles of the film's faces, which the potential and the assumed amount of hydrogen set, and the standard errors leave that out. The potential feels no long-range field, and nothing keeps a film unpolarised. So a stack's barriers are for the film's middle, between faces whose own can differ by 2 eV. An insulator that is grown on a sheet may meet it quite differently, and its screening of the sheet's gap isn't included.", "A stack has a gap if r²SCAN gives it over 0.3 eV at its one k-point. The others are averaged in, and the mean is unsound if they are the majority.", "By our own rule, a cell is partly crystallised if its cations' strongest Bragg peak is over half a perfect crystal's. Glassy ones have 0.15 to 0.4 of it, and some lie between.", "The hybrid's gaps of these glasses can miss those of real films by about 2 eV either way. Silica's is 9.9 eV against a measured 8.9 (Afanas'ev and Stesmans, 2000).", "The quick quench leaves defects in some films, such as molecules of water, or silicon with under four anions."], "against_photoemission": "This very pair wasn't compared. In the check's SiO₂ on multilayer MoTe₂, the insulator's conduction edge over the channel's valence edge is 0.28 eV below one group's measured value. Nitrogen moves the valence edge, and this design may miss by another amount.", "this_stack": {"electron_barrier_ev": 2.937, "hole_barrier_ev": 1.415, "r2scan_gap_at_one_k_point_ev": 0.636}, "mean_of_all_stacks": {"electron_barrier_ev": 2.622, "hole_barrier_ev": 1.726, "percent_with_a_gap": 100.0}, "partly_crystallised": false, "strongest_bragg_peak_of_the_cations": 0.202, "closest_pair_across_without_hydrogen": {"atoms": "Te–O", "angstrom": 3.01}, "hydrogens_on_no_anion": 0, "oxygens_with_two_or_more_hydrogens": 0, "silicons_with_under_four_anions": 0, "quench_ps": 14.7, "structure_from_learned_potential": {"lattice_angstrom": [[12.271, 0.0, 0.0], [-6.135, 10.627, 0.0], [0.0, 0.0, 26.683]], "sites_fractional": [["Mo", 0.1721, 0.6524, 0.0665], ["Te", 0.8393, 0.3201, 0.9975], ["Te", 0.8397, 0.3197, 0.1324], ["Mo", 0.3379, 0.9875, 0.0654], ["Te", 0.0058, 0.6512, 0.9995], ["Te", 0.0049, 0.6545, 0.133], ["Mo", 0.1722, 0.1533, 0.0644], ["Te", 0.8381, 0.8181, 0.9971], ["Te", 0.835, 0.8192, 0.129], ["Mo", 0.3386, 0.4877, 0.0659], ["Te", 0.004, 0.153, 0.9972], ["Te", 0.005, 0.1516, 0.1314], ["Mo", 0.5053, 0.8213, 0.0651], ["Te", 0.1718, 0.4862, 0.9985], ["Te", 0.1712, 0.4851, 0.1329], ["Mo", 0.5068, 0.3204, 0.0651], ["Te", 0.172, 0.9866, 0.9966], ["Te", 0.1719, 0.9878, 0.1317], ["Mo", 0.6692, 0.651, 0.0641], ["Te", 0.3408, 0.3221, 0.9984], ["Te", 0.3389, 0.3199, 0.1323], ["Mo", 0.8373, 0.987, 0.0638], ["Te", 0.5026, 0.6538, 0.9981], ["Te", 0.5054, 0.6547, 0.1323], ["Mo", 0.6727, 0.1538, 0.0653], ["Te", 0.3364, 0.8197, 0.9987], ["Te", 0.3391, 0.8212, 0.1328], ["Mo", 0.8388, 0.4856, 0.0655], ["Te", 0.5051, 0.1522, 0.9982], ["Te", 0.5056, 0.154, 0.1324], ["Mo", 0.0061, 0.8205, 0.0644], ["Te", 0.6731, 0.4854, 0.997], ["Te", 0.6722, 0.4875, 0.1321], ["Mo", 0.0052, 0.3197, 0.0651], ["Te", 0.6709, 0.987, 0.9967], ["Te", 0.6725, 0.9869, 0.1321], ["O", 0.6921, 0.5421, 0.5214], ["Si", 0.9217, 0.7958, 0.8604], ["O", 0.2077, 0.2262, 0.3809], ["La", 0.4089, 0.8224, 0.3719], ["O", 0.3965, 0.0369, 0.4003], ["O", 0.9487, 0.8139, 0.605], ["O", 0.6721, 0.9501, 0.5827], ["O", 0.352, 0.5728, 0.5255], ["O", 0.9787, 0.624, 0.3062], ["O", 0.0433, 0.6602, 0.8019], ["La", 0.2844, 0.3034, 0.7354], ["La", 0.0949, 0.7677, 0.5721], ["N", 0.8215, 0.055, 0.4293], ["O", 0.4419, 0.1741, 0.6177], ["La", 0.7289, 0.0735, 0.6572], ["O", 0.1767, 0.9342, 0.513], ["O", 0.699, 0.41, 0.7639], ["Si", 0.5336, 0.1245, 0.3676], ["Si", 0.7584, 0.8883, 0.7203], ["O", 0.0408, 0.0619, 0.5257], ["O", 0.9256, 0.1906, 0.6065], ["La", 0.677, 0.1466, 0.8659], ["O", 0.2566, 0.9379, 0.6162], ["O", 0.8059, 0.2675, 0.5082], ["Si", 0.8419, 0.4979, 0.3103], ["O", 0.8193, 0.4861, 0.4517], ["La", 0.9819, 0.0717, 0.3729], ["N", 0.5811, 0.2826, 0.5109], ["La", 0.7563, 0.7878, 0.5786], ["O", 0.464, 0.3782, 0.5684], ["La", 0.3335, 0.1358, 0.857], ["O", 0.9194, 0.5701, 0.5404], ["N", 0.6079, 0.9367, 0.8404], ["Si", 0.7377, 0.8959, 0.4346], ["O", 0.8948, 0.7274, 0.4811], ["O", 0.6855, 0.2545, 0.6897], ["La", 0.3189, 0.4483, 0.8722], ["Si", 0.5425, 0.9464, 0.564], ["N", 0.2793, 0.0071, 0.7805], ["O", 0.8618, 0.8869, 0.8759], ["Si", 0.125, 0.0239, 0.4897], ["O", 0.1843, 0.6517, 0.5204], ["Si", 0.4779, 0.3213, 0.6229], ["O", 0.5498, 0.5753, 0.8792], ["N", 0.059, 0.9638, 0.4329], ["O", 0.1765, 0.2115, 0.8853], ["O", 0.0084, 0.5649, 0.7138], ["La", 0.8661, 0.6704, 0.7443], ["Si", 0.065, 0.7416, 0.3441], ["La", 0.2299, 0.3255, 0.5032], ["O", 0.5406, 0.2287, 0.8733], ["O", 0.5013, 0.9892, 0.6172], ["O", 0.0987, 0.8737, 0.3144], ["La", 0.4728, 0.9039, 0.7809], ["Si", 0.3529, 0.0864, 0.7291], ["O", 0.6109, 0.8171, 0.4009], ["O", 0.2566, 0.4454, 0.7925], ["O", 0.1951, 0.7532, 0.3592], ["O", 0.4948, 0.5097, 0.2835], ["O", 0.0451, 0.297, 0.3761], ["O", 0.3382, 0.2006, 0.2605], ["Si", 0.3204, 0.576, 0.76], ["O", 0.6418, 0.1992, 0.4099], ["Si", 0.1211, 0.9671, 0.7756], ["O", 0.0565, 0.9097, 0.8317], ["Si", 0.0069, 0.4991, 0.6611], ["La", 0.0594, 0.992, 0.6577], ["O", 0.3319, 0.528, 0.7048], ["O", 0.7975, 0.4258, 0.2544], ["O", 0.26, 0.1572, 0.4826], ["O", 0.0567, 0.4863, 0.8847], ["La", 0.2778, 0.1041, 0.3419], ["O", 0.4776, 0.2278, 0.7394], ["N", 0.5735, 0.0595, 0.5224], ["O", 0.0058, 0.8683, 0.2278], ["O", 0.4053, 0.3406, 0.8274], ["O", 0.2626, 0.4264, 0.3252], ["O", 0.1084, 0.218, 0.6726], ["N", 0.808, 0.6781, 0.8253], ["Si", 0.1974, 0.3541, 0.3774], ["N", 0.5113, 0.2357, 0.3366], ["La", 0.4838, 0.6098, 0.4461], ["O", 0.0996, 0.5892, 0.619], ["O", 0.8299, 0.9424, 0.666], ["Si", 0.5569, 0.4036, 0.5188], ["Si", 0.6269, 0.2654, 0.7464], ["O", 0.6395, 0.9175, 0.7164], ["Si", 0.7202, 0.341, 0.639], ["O", 0.4044, 0.3659, 0.6587], ["Si", 0.8325, 0.5765, 0.4971], ["O", 0.8107, 0.38, 0.8583], ["La", 0.6714, 0.7015, 0.3314], ["La", 0.6416, 0.4064, 0.4004], ["La", 0.6626, 0.7753, 0.8237], ["O", 0.6293, 0.3991, 0.6345], ["O", 0.9663, 0.7298, 0.3885], ["O", 0.4746, 0.4166, 0.4746], ["O", 0.1613, 0.3714, 0.5915], ["O", 0.864, 0.4513, 0.6401], ["La", 0.3952, 0.0689, 0.4857], ["O", 0.7249, 0.5247, 0.3172], ["La", 0.8617, 0.2851, 0.417], ["O", 0.345, 0.9136, 0.8651], ["O", 0.4227, 0.8076, 0.5516], ["Si", 0.382, 0.5388, 0.2961], ["O", 0.6061, 0.5734, 0.3948], ["O", 0.4464, 0.6659, 0.3301], ["Si", 0.0589, 0.2849, 0.6348], ["O", 0.0233, 0.3771, 0.6689], ["O", 0.5834, 0.6539, 0.6095], ["Si", 0.0689, 0.567, 0.769], ["O", 0.6264, 0.1535, 0.7783], ["O", 0.0908, 0.0694, 0.2944], ["O", 0.9963, 0.4248, 0.7907], ["O", 0.4137, 0.0169, 0.6956], ["La", 0.5479, 0.3546, 0.2646], ["O", 0.7158, 0.7437, 0.7327], ["O", 0.837, 0.9692, 0.7695], ["O", 0.2712, 0.443, 0.425], ["O", 0.983, 0.7494, 0.9031], ["O", 0.9096, 0.2377, 0.8558], ["Si", 0.0101, 0.9203, 0.2842], ["Si", 0.6656, 0.2176, 0.5316], ["La", 0.0176, 0.4454, 0.5432], ["La", 0.9665, 0.0832, 0.8348], ["O", 0.7034, 0.2453, 0.5938], ["La", 0.6513, 0.4423, 0.8476], ["O", 0.3276, 0.5583, 0.2426], ["Si", 0.3956, 0.0272, 0.6351], ["La", 0.3865, 0.5399, 0.621], ["O", 0.8737, 0.8731, 0.3082], ["O", 0.449, 0.6872, 0.7835], ["O", 0.3816, 0.7407, 0.4562], ["O", 0.2201, 0.6284, 0.7609], ["Si", 0.945, 0.3854, 0.8496], ["O", 0.822, 0.8311, 0.4088], ["La", 0.8631, 0.0934, 0.519], ["O", 0.5417, 0.0151, 0.3374], ["O", 0.1342, 0.1118, 0.7812], ["O", 0.0338, 0.302, 0.4912], ["N", 0.0323, 0.8767, 0.7283], ["O", 0.8334, 0.4047, 0.3538], ["Si", 0.3294, 0.6919, 0.5122], ["O", 0.3172, 0.647, 0.8868], ["Si", 0.9409, 0.8138, 0.4294], ["La", 0.1425, 0.705, 0.8803], ["O", 0.7192, 0.8528, 0.4934], ["O", 0.2661, 0.117, 0.6936], ["H", 0.2599, 0.1846, 0.2457], ["H", 0.8458, 0.3949, 0.2374], ["H", 0.2405, 0.5351, 0.2431], ["H", 0.9362, 0.8575, 0.2074], ["H", 0.4032, 0.9093, 0.8882], ["H", 0.5791, 0.6127, 0.9118], ["H", 0.1442, 0.1936, 0.9191], ["H", 0.3996, 0.7199, 0.882]]}, "structure_after_r2scan": {"lattice_angstrom": [[12.271, 0.0, 0.0], [-6.135, 10.627, 0.0], [0.0, 0.0, 26.683]], "sites_fractional": [["Mo", 0.1698, 0.6088, 0.0673], ["Te", 0.8376, 0.2792, 0.9996], ["Te", 0.8382, 0.2798, 0.133], ["Mo", 0.338, 0.9487, 0.0666], ["Te", 0.0055, 0.6126, 0.9998], ["Te", 0.0046, 0.6134, 0.1346], ["Mo", 0.17, 0.1095, 0.0665], ["Te", 0.8367, 0.7769, 0.9993], ["Te", 0.8341, 0.7755, 0.1308], ["Mo", 0.3354, 0.4472, 0.068], ["Te", 0.0023, 0.1107, 0.9994], ["Te", 0.0038, 0.1112, 0.1337], ["Mo", 0.5069, 0.7827, 0.0673], ["Te", 0.1711, 0.445, 0.9986], ["Te", 0.169, 0.4438, 0.1356], ["Mo", 0.5095, 0.2798, 0.0663], ["Te", 0.172, 0.9464, 0.9977], ["Te", 0.1735, 0.9465, 0.1342], ["Mo", 0.6667, 0.6069, 0.0662], ["Te", 0.3407, 0.281, 0.0011], ["Te", 0.339, 0.2785, 0.1333], ["Mo", 0.8346, 0.9457, 0.0662], ["Te", 0.5012, 0.6135, 0.0013], ["Te", 0.5041, 0.6134, 0.1348], ["Mo", 0.6701, 0.1094, 0.0668], ["Te", 0.3372, 0.7801, 0.0005], ["Te", 0.3373, 0.7801, 0.1339], ["Mo", 0.8368, 0.4479, 0.0664], ["Te", 0.5055, 0.1114, 0.9986], ["Te", 0.5054, 0.1126, 0.1345], ["Mo", 0.008, 0.7806, 0.0662], ["Te", 0.6715, 0.4454, 0.9975], ["Te", 0.6708, 0.4455, 0.1345], ["Mo", 0.0066, 0.2798, 0.0664], ["Te", 0.6706, 0.9454, 0.9977], ["Te", 0.6719, 0.9463, 0.1353], ["O", 0.6965, 0.5481, 0.5195], ["Si", 0.9234, 0.8034, 0.8633], ["O", 0.1906, 0.2364, 0.3891], ["La", 0.4055, 0.8343, 0.3705], ["O", 0.4032, 0.0339, 0.4062], ["O", 0.9527, 0.8523, 0.6], ["O", 0.6976, 0.9637, 0.5822], ["O", 0.3462, 0.5871, 0.5225], ["O", 0.9729, 0.6307, 0.3006], ["O", 0.0441, 0.6685, 0.8026], ["La", 0.2912, 0.3129, 0.7349], ["La", 0.0964, 0.7903, 0.574], ["N", 0.8208, 0.0622, 0.4315], ["O", 0.4514, 0.1849, 0.6173], ["La", 0.7447, 0.0958, 0.6596], ["O", 0.166, 0.9403, 0.509], ["O", 0.6823, 0.4109, 0.7642], ["Si", 0.5331, 0.1313, 0.3715], ["Si", 0.7479, 0.9058, 0.7308], ["O", 0.0693, 0.1024, 0.5082], ["O", 0.9387, 0.1765, 0.6074], ["La", 0.6752, 0.1504, 0.8626], ["O", 0.3042, 0.9531, 0.5919], ["O", 0.8227, 0.2915, 0.5098], ["Si", 0.8357, 0.5048, 0.3078], ["O", 0.8305, 0.4956, 0.4514], ["La", 0.9675, 0.081, 0.3704], ["N", 0.5859, 0.2907, 0.5086], ["La", 0.7501, 0.7806, 0.5668], ["O", 0.4599, 0.3792, 0.5649], ["La", 0.3362, 0.14, 0.8535], ["O", 0.9321, 0.5949, 0.5389], ["N", 0.5803, 0.9344, 0.8454], ["Si", 0.7318, 0.9031, 0.4324], ["O", 0.8907, 0.7368, 0.4762], ["O", 0.6821, 0.2658, 0.689], ["La", 0.3189, 0.4529, 0.8698], ["Si", 0.5699, 0.9641, 0.5649], ["N", 0.2731, 0.01, 0.7759], ["O", 0.8664, 0.8949, 0.8825], ["Si", 0.1357, 0.0349, 0.4772], ["O", 0.2054, 0.6958, 0.5233], ["Si", 0.4748, 0.3285, 0.6207], ["O", 0.5473, 0.5726, 0.8812], ["N", 0.0623, 0.9675, 0.4225], ["O", 0.1853, 0.2181, 0.8878], ["O", 0.0168, 0.5744, 0.7137], ["La", 0.8597, 0.6822, 0.7468], ["Si", 0.0587, 0.7456, 0.3401], ["La", 0.2349, 0.3239, 0.4909], ["O", 0.5395, 0.2335, 0.876], ["O", 0.5333, 0.0106, 0.6192], ["O", 0.0974, 0.8802, 0.3119], ["La", 0.458, 0.9023, 0.7802], ["Si", 0.3396, 0.0836, 0.7223], ["O", 0.6121, 0.8322, 0.3945], ["O", 0.2574, 0.4521, 0.7906], ["O", 0.1866, 0.7545, 0.3575], ["O", 0.4896, 0.5162, 0.282], ["O", 0.0365, 0.3125, 0.3707], ["O", 0.3287, 0.195, 0.2701], ["Si", 0.3229, 0.5854, 0.7597], ["O", 0.6514, 0.2073, 0.4092], ["Si", 0.1156, 0.9716, 0.7739], ["O", 0.0525, 0.9174, 0.8309], ["Si", 0.996, 0.5098, 0.6592], ["La", 0.0389, 0.0145, 0.6616], ["O", 0.3348, 0.544, 0.7035], ["O", 0.7902, 0.4206, 0.2544], ["O", 0.2797, 0.1544, 0.4654], ["O", 0.0594, 0.489, 0.8855], ["La", 0.2702, 0.1077, 0.3575], ["O", 0.4658, 0.2259, 0.7322], ["N", 0.598, 0.0783, 0.5242], ["O", 0.0113, 0.9042, 0.2248], ["O", 0.4042, 0.3434, 0.8241], ["O", 0.2545, 0.4197, 0.3206], ["O", 0.115, 0.2505, 0.677], ["N", 0.8067, 0.6854, 0.8292], ["Si", 0.1873, 0.3648, 0.3747], ["N", 0.5015, 0.2432, 0.3466], ["La", 0.4824, 0.6242, 0.441], ["O", 0.0925, 0.5995, 0.6179], ["O", 0.8355, 0.9741, 0.6817], ["Si", 0.558, 0.4097, 0.5168], ["Si", 0.6145, 0.2683, 0.7443], ["O", 0.6324, 0.936, 0.7206], ["Si", 0.7189, 0.3596, 0.6398], ["O", 0.3954, 0.3691, 0.655], ["Si", 0.8397, 0.5887, 0.4952], ["O", 0.8136, 0.3876, 0.858], ["La", 0.6729, 0.7072, 0.3297], ["La", 0.6413, 0.4151, 0.4038], ["La", 0.6574, 0.7837, 0.8315], ["O", 0.6241, 0.4128, 0.6339], ["O", 0.9536, 0.7295, 0.3828], ["O", 0.4787, 0.4287, 0.4723], ["O", 0.1574, 0.3889, 0.5911], ["O", 0.8543, 0.4834, 0.6464], ["La", 0.3968, 0.0573, 0.4948], ["O", 0.7189, 0.5317, 0.3132], ["La", 0.868, 0.3105, 0.4182], ["O", 0.3341, 0.9176, 0.8677], ["O", 0.4493, 0.8264, 0.5518], ["Si", 0.3778, 0.5433, 0.2984], ["O", 0.6171, 0.5888, 0.3958], ["O", 0.4383, 0.6568, 0.3394], ["Si", 0.0582, 0.2979, 0.6338], ["O", 0.9871, 0.372, 0.6592], ["O", 0.5817, 0.6553, 0.6037], ["Si", 0.0716, 0.5766, 0.7694], ["O", 0.6115, 0.1567, 0.7775], ["O", 0.094, 0.0823, 0.2993], ["O", 0.9996, 0.4337, 0.7908], ["O", 0.3942, 0.0084, 0.6887], ["La", 0.5323, 0.3489, 0.2708], ["O", 0.7094, 0.7612, 0.7405], ["O", 0.817, 0.9785, 0.7828], ["O", 0.2678, 0.4621, 0.4194], ["O", 0.9913, 0.7605, 0.9048], ["O", 0.9109, 0.2426, 0.8556], ["Si", 0.0141, 0.9359, 0.2844], ["Si", 0.6798, 0.2375, 0.5318], ["La", 0.05, 0.4805, 0.5381], ["La", 0.9748, 0.09, 0.8392], ["O", 0.7177, 0.2723, 0.5939], ["La", 0.6524, 0.4474, 0.8484], ["O", 0.3323, 0.5878, 0.2479], ["Si", 0.4159, 0.0384, 0.6287], ["La", 0.3843, 0.5482, 0.6187], ["O", 0.8735, 0.8821, 0.3054], ["O", 0.4503, 0.6925, 0.7855], ["O", 0.392, 0.7676, 0.4559], ["O", 0.2251, 0.6414, 0.7641], ["Si", 0.9472, 0.3911, 0.8496], ["O", 0.8207, 0.8435, 0.4058], ["La", 0.8781, 0.1177, 0.5179], ["O", 0.5367, 0.0281, 0.335], ["O", 0.1284, 0.1165, 0.7789], ["O", 0.0453, 0.3228, 0.4875], ["N", 0.0213, 0.8824, 0.7275], ["O", 0.8308, 0.4189, 0.3534], ["Si", 0.3449, 0.7193, 0.5127], ["O", 0.3239, 0.6518, 0.8892], ["Si", 0.9375, 0.8201, 0.4235], ["La", 0.1442, 0.7088, 0.8804], ["O", 0.695, 0.8385, 0.4878], ["O", 0.2528, 0.117, 0.6879], ["H", 0.2437, 0.1736, 0.2611], ["H", 0.8308, 0.3734, 0.2458], ["H", 0.2482, 0.5743, 0.2497], ["H", 0.9263, 0.8493, 0.2131], ["H", 0.4104, 0.9204, 0.88], ["H", 0.574, 0.6065, 0.9145], ["H", 0.1553, 0.1973, 0.9219], ["H", 0.4019, 0.7302, 0.8832]]}, "definitions": "The barrier for holes is the channel's valence edge less the insulator's, and that for electrons is the insulator's conduction edge less the channel's. By our own rule, the glass's valence edge passes over one filled level for every 20 anions, which in oxides usually puts it 0.2 to 0.7 eV under the highest, and with nitrogen can put it further. Its conduction edge passes over up to as many empty levels that are spread over fewer than ten atoms.", "run_times": ["r²SCAN and HSE06 on the channel in our DFT code, 2 runs (3 to 12 atoms): 17 to 235 s each on 16 vCPUs (AMD EPYC, Intel Xeon).", "melt, quench and vibrations of the glass with PET-MAD, 6 runs (101 atoms): 1,865 to 2,825 s each on 4 vCPUs (AMD EPYC).", "r²SCAN relaxation of the glass in our DFT code, 6 runs (101 atoms): 283 to 578 s each on 16 vCPUs (AMD EPYC, Intel Xeon).", "levels of the glass in our DFT code, once with HSE06 and twice with dielectric-dependent PBE0, 6 runs (101 atoms): 199 to 437 s each on 16 vCPUs (AMD EPYC, Intel Xeon).", "melt and quench of the film with PET-MAD, 16 runs (156 atoms): 2,426 to 2,718 s each on 4 vCPUs (AMD EPYC).", "relaxation of the sheet on the film with PET-MAD and D3, 16 runs (192 atoms): 566 to 838 s each on 4 vCPUs (AMD EPYC).", "r²SCAN+rVV10 relaxation of the stack in our DFT code, 16 runs (192 atoms): 123 to 572 s each on 16 vCPUs (AMD EPYC, Intel Xeon)."]}